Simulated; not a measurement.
{"reaction": "Sn(vinyl)4 → SnH(vinyl)3 + C2H2", "what": "β-Hydride elimination from vinyl in tetravinyltin, in the gas", "ligands": {"vinyl": "vinyl"}, "about": "Each species is calculated as one uncharged molecule in vacuum, in its lowest form found, whatever its form in a real solid, liquid or vapour. Molecules are chosen to fill series, and some have never been made.", "series": ["β-Hydride elimination from vinyl in M(vinyl)4, in the gas", "β-Hydride elimination from X in SnX4, in the gas", "β-Hydride elimination from vinyl in Sn(vinyl)Z3, in the gas"], "method": {"program": "The DFT code, in Gaussian basis sets, with all electrons and scalar relativity (X2C).", "structures": "Shapes, conformers and spins were searched with the learned potential OrbMol-v2. The lowest few of each spin were then relaxed in PBE0-D3(BJ), which also gave the harmonic vibrations. That used x2c-TZVPPall on C and H, and the energies' basis on other atoms.", "energies": "Single points on those structures, each with a search for lower electronic states, in x2c-TZVPPall (quadruple zeta from K on) with added diffuse functions, and with no counterpoise correction. Open shells are unrestricted, and so is a singlet where that lowers it. Each species has the spin that is lowest in ωB97M-V, which is the main method. ωB97M(2) is a double hybrid.", "CCSD(T)": "On restricted Hartree–Fock orbitals, in x2c-TZVPPall, plus MP2's change on going to x2c-QZVPPall with added diffuse functions. Hf to Hg instead have cc-pwCVTZ-PP and cc-pwCVQZ-PP, with core potentials. The valence is correlated, with any shells just under it, and the rest is frozen. It isn't extrapolated to a complete basis.", "thermal_terms": "An ideal gas at 1 bar, of rigid rotors with PBE0-D3(BJ)'s unscaled harmonic vibrations. The entropy of modes under about 100 cm⁻¹ is damped by Grimme's formula. Only one conformer counts, so entropies and free energies of floppy molecules are rough. All the methods share these terms, and the spin–orbit shift.", "charges_and_bond_orders": "Intrinsic charges and spin populations come from the DFT code's own form of intrinsic atomic orbitals, and bond orders are Wiberg–Mayer indices in similar orbitals.", "spin_orbit_coupling": "Its shift is that of self-consistent two-component PBE0, in a triple-zeta basis with spin–orbit core potentials on heavy atoms. A light degenerate radical has its first-order lowering instead, and a free F, Cl or Br atom has its hydride's shift plus that lowering (an atom's from the DFT code's built-in PBE atom)."}, "check_against_measurements": "This kind of step is unchecked, as the check had no such case. On 16 measured enthalpies of reductive elimination (of H2, CH4, SiH4 or a halogen, mostly from groups 13 and 14), ωB97M-V is off by a mean of 11 kJ/mol (3.7%), and passes the marks that were set beforehand.", "check_of_the_search": "Of 139 random reactions that were searched again, with 2.5 times the effort and other random starts, 0 of 263 species and 2 of 32 saddles came out over 4 kJ/mol lower. The largest fall in a barrier was 41 kJ/mol (13%). The reaction enthalpies moved by a mean of 0.1 kJ/mol (0.04%). That leaves out 1 whose repeat hadn't ended.", "products_less_reactants": {"enthalpy_at_298_K_kJ_per_mol": {"ωB97M-V": 157.8, "PBE0-D3(BJ)": 176.5, "r²SCAN-D4": 167.0, "ωB97M(2)": 155.5, "CCSD(T)": 155.3}, "agreement": "The 5 values agree on its sign. They span 21 kJ/mol, or 13% of ωB97M-V's.", "its_parts_kJ_per_mol": {"ωB97M-V electronic energy": 176.1, "spin–orbit shift": 0.0, "PBE0-D3(BJ) zero-point energy": -20.3, "heating to 298 K": 2.0}, "PBE0-D3(BJ)_entropy_at_298_K_J_per_mol_K": 134, "ωB97M-V_Gibbs_energy_at_1_bar_kJ_per_mol": {"298 K": 118, "500 K": 88, "700 K": 59}, "D3(BJ)_dispersion's_part_of_PBE0's_value_kJ_per_mol": 9.7}, "barrier": {"path": "One step, in the reactant's spin, in which a hydrogen moves from the ligand's β carbon to the centre, through a four-membered ring. No other mechanism was searched, and one may be faster.", "search": "It's the lowest found in 48 tries with the learned potential OrbMol-v2, refined in PBE0-D3(BJ). It was followed downhill to both sides in PBE0-D3(BJ) too.", "check_against_measurements": "This reaction counts as unchecked, as the check had too few cases like it. A check on 9 measured activation energies (of β-hydride elimination from alkyls of B, Al and Ga, and of the decay of SiH4, Si2H6 and GeH4) missed its marks, as only 5 gave a saddle in PBE0. With ωB97M-V added for such saddles, 9 of the same cases give one, and ωB97M-V is off by a mean of 10 kJ/mol (6.3%), and most on Si2H6, whose saddle lies under its products. Its changes between like molecules are 83% off, and too few are clear for a verdict.", "from_the_separate_reactants_to_the_saddle_without_tunnelling": {"enthalpy_at_298_K_kJ_per_mol": {"ωB97M-V": 335.6, "PBE0-D3(BJ)": 322.6, "r²SCAN-D4": 304.3, "ωB97M(2)": 340.1, "CCSD(T)": 337.4}, "agreement": "The 5 values agree on its sign. They span 36 kJ/mol, or 11% of ωB97M-V's.", "its_parts_kJ_per_mol": {"ωB97M-V electronic energy": 355.1, "spin–orbit shift": -0.1, "PBE0-D3(BJ) zero-point energy": -19.7, "heating to 298 K": 0.3}, "PBE0-D3(BJ)_entropy_at_298_K_J_per_mol_K": 2, "ωB97M-V_Gibbs_energy_at_1_bar_kJ_per_mol": {"298 K": 335, "500 K": 334, "700 K": 333}, "D3(BJ)_dispersion's_part_of_PBE0's_value_kJ_per_mol": -0.4}, "saddle_in_PBE0-D3(BJ)": {"imaginary_wavenumber_cm⁻¹": 442, "breaking": [{"bond": "C–H", "length_Å": 1.291, "order": 0.56}, {"bond": "Sn–C", "length_Å": 3.172, "order": 0.2}], "forming": [{"bond": "Sn–H", "length_Å": 1.903, "order": 0.35}], "moving_hydrogen's_intrinsic_charge_e": 0.03, "centre's_intrinsic_charge_e": 1.14, "atoms_Å": "Sn 0.000 0.000 0.000; C 0.887 0.151 -2.899; C 0.256 -0.604 -2.007; H 1.304 1.122 -2.651; H 1.012 -0.167 -3.930; H -0.149 -1.570 -2.289; C 0.823 2.597 1.374; C 1.125 1.774 0.374; H -0.015 2.416 2.039; H 1.404 3.494 1.573; H 1.984 1.999 -0.253; C 0.383 -2.635 0.744; C -0.811 -3.022 0.523; H 0.578 -1.418 1.129; H 1.417 -2.961 0.711; H -1.135 -4.037 0.331; C -2.617 1.187 1.011; C -1.900 0.075 0.905; H -3.584 1.189 1.508; H -2.291 2.141 0.608; H -2.258 -0.875 1.292"}}, "rates": {"method": "Transition-state theory for this one path, with no tunnelling or recrossing. It's capped where the step or its reverse would outrun the collisions of hard spheres 5 Å across. It's the forward rate alone, in the high-pressure limit, so a small molecule at a reactor's pressure can be far slower, and a surface far faster. The rates aren't checked against measurements, and an error of 10 kJ/mol changes one 8-fold at 300 °C. The methods share their entropies, whose error can be tenfold too, and isn't in the spread.", "200 °C": {"log10_of_the_rate_per_s": {"ωB97M-V": -23.9, "PBE0-D3(BJ)": -22.5, "r²SCAN-D4": -20.5, "ωB97M(2)": -24.4, "CCSD(T)": -24.1}, "spread_across_methods_in_powers_of_ten": 4.0, "in_ωB97M-V": {"set_by": "the saddle", "ΔH_kJ_per_mol": 336, "log10_of_the_prefactor_of_exp(−ΔH/RT)_per_s": 13.2}}, "300 °C": {"log10_of_the_rate_per_s": {"ωB97M-V": -17.3, "PBE0-D3(BJ)": -16.2, "r²SCAN-D4": -14.5, "ωB97M(2)": -17.8, "CCSD(T)": -17.5}, "spread_across_methods_in_powers_of_ten": 3.3, "in_ωB97M-V": {"set_by": "the saddle", "ΔH_kJ_per_mol": 336, "log10_of_the_prefactor_of_exp(−ΔH/RT)_per_s": 13.3}}, "400 °C": {"log10_of_the_rate_per_s": {"ωB97M-V": -12.7, "PBE0-D3(BJ)": -11.7, "r²SCAN-D4": -10.3, "ωB97M(2)": -13.1, "CCSD(T)": -12.9}, "spread_across_methods_in_powers_of_ten": 2.8, "in_ωB97M-V": {"set_by": "the saddle", "ΔH_kJ_per_mol": 336, "log10_of_the_prefactor_of_exp(−ΔH/RT)_per_s": 13.4}}}, "species": [{"species": "Sn(vinyl)4", "name": "tetravinyltin", "formula": "C8H12Sn", "spin": "singlet", "starts_relaxed": {"by the learned potential": 48, "by DFT, until clearly higher": 3}, "in_PBE0-D3(BJ)": {"bonds_to_the_centre": [{"ligand": "vinyl", "count": 4, "distances_Å": {"Sn–C": 2.132}, "bond_order": 0.85, "relaxed_force_constant_N_per_m": 223, "ligand's_intrinsic_charge_e": -0.28}], "angles_degrees": {"C–Sn–C": [108, 109, 111, 112]}, "centre's_charge_e": {"intrinsic": 1.13, "Bader": 1.66}, "dipole_moment_D": 0.07, "highest_filled_level_eV": -7.48, "orbital_gap_eV": 6.94, "zero_point_energy_kJ_per_mol": 439.3, "entropy_at_298_K_J_per_mol_K": 486, "strongest_harmonic_infrared_bands_[cm⁻¹,km/mol]": [[482, 100], [539, 84], [997, 80], [1005, 59], [3114, 87]], "atoms_Å": "Sn 0.000 0.000 0.000; C -0.336 1.606 2.574; C 0.369 1.517 1.452; H -0.144 2.375 3.317; H -1.143 0.915 2.803; H 1.164 2.239 1.280; C -0.974 0.505 -2.849; C -0.012 0.792 -1.979; H -1.807 -0.145 -2.595; H -0.977 0.905 -3.859; H 0.795 1.448 -2.295; C 2.302 -1.542 1.283; C 1.506 -1.494 0.220; H 3.069 -2.304 1.396; H 2.224 -0.821 2.092; H 1.629 -2.241 -0.561; C -2.031 -2.109 0.871; C -1.902 -0.879 0.386; H -1.170 -2.734 1.090; H -3.004 -2.550 1.074; H -2.802 -0.300 0.189"}}, {"species": "SnH(vinyl)3", "name": "hydridotrivinyltin", "formula": "C6H10Sn", "spin": "singlet", "starts_relaxed": {"by the learned potential": 48, "by DFT, until clearly higher": 3}, "in_PBE0-D3(BJ)": {"bonds_to_the_centre": [{"ligand": "H", "count": 1, "distances_Å": {"Sn–H": 1.715}, "bond_order": 0.92, "relaxed_force_constant_N_per_m": 212, "ligand's_intrinsic_charge_e": -0.15}, {"ligand": "vinyl", "count": 3, "distances_Å": {"Sn–C": 2.13}, "bond_order": 0.87, "relaxed_force_constant_N_per_m": 225, "ligand's_intrinsic_charge_e": -0.28}], "angles_degrees": {"C–Sn–C": [108], "C–Sn–H": [111]}, "centre's_charge_e": {"intrinsic": 0.99, "Bader": 1.59}, "dipole_moment_D": 0.56, "highest_filled_level_eV": -7.71, "orbital_gap_eV": 7.32, "zero_point_energy_kJ_per_mol": 347.6, "entropy_at_298_K_J_per_mol_K": 420, "strongest_harmonic_infrared_bands_[cm⁻¹,km/mol]": [[457, 45], [599, 234], [1001, 104], [1910, 212], [3115, 57]], "atoms_Å": "Sn 0.000 0.000 0.000; H 1.175 1.118 0.558; C 0.562 -2.799 -1.064; C 0.790 -1.978 -0.046; H -0.024 -2.496 -1.928; H 0.952 -3.813 -1.086; H 1.384 -2.335 0.792; C -1.925 0.449 -2.320; C -0.645 0.496 -1.969; H -2.255 0.689 -3.328; H -2.705 0.173 -1.616; H 0.093 0.780 -2.716; C -2.306 -1.136 1.634; C -1.712 -0.006 1.268; H -1.937 -2.108 1.321; H -3.190 -1.143 2.268; H -2.126 0.938 1.612"}}, {"species": "C2H2", "name": "acetylene", "formula": "C2H2", "smiles": "C#C", "spin": "singlet"}], "run_times": ["search over shapes, conformers and spins, with the learned potential OrbMol-v2, 3 runs (4 to 21 atoms): 14 to 333 s each on 4 vCPUs (AMD EPYC).", "PBE0-D3(BJ) relaxations and vibrations, in the DFT code, 2 runs (17 to 21 atoms): 298 to 494 s each on 8 vCPUs (AMD EPYC).", "single points in four functionals, with PBE0's charges and bond orders, in the DFT code, 3 runs (17 to 21 atoms): 123 to 192 s each on 8 vCPUs (AMD EPYC).", "PBE0-D3(BJ) relaxations and vibrations, in the DFT code (4 atoms): 8 s on 4 vCPUs (AMD EPYC).", "single points in four functionals, with PBE0's charges and bond orders, in the DFT code (4 atoms): 18 s on 4 vCPUs (AMD EPYC).", "PBE0 single points without and with spin–orbit coupling, in the DFT code, 2 runs (21 atoms): 19 to 23 s each on 8 vCPUs (AMD EPYC).", "CCSD(T) in a triple-zeta basis, and MP2 in a quadruple-zeta one, in the DFT code, 2 runs (21 atoms): 451 to 461 s each on 32 vCPUs (AMD EPYC).", "PBE0 single points without and with spin–orbit coupling, in the DFT code, 2 runs (4 to 17 atoms): 5 to 18 s each on 4 vCPUs (AMD EPYC).", "CCSD(T) in a triple-zeta basis, and MP2 in a quadruple-zeta one, in the DFT code (17 atoms): 227 s on 16 vCPUs (AMD EPYC).", "CCSD(T) in a triple-zeta basis, and MP2 in a quadruple-zeta one, in the DFT code (4 atoms): 8 s on 4 vCPUs (AMD EPYC).", "search for the saddle point, with the learned potential OrbMol-v2 (21 atoms): 1,309 s on 4 vCPUs (AMD EPYC).", "PBE0-D3(BJ) saddle search and vibrations, in the DFT code (21 atoms): 887 s on 8 vCPUs (AMD EPYC)."]}